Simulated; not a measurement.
{"material": "ZrO2 with Pr on 18.8% of the cation sites and compensating vacancies on 4.69% of the O sites, stress-free", "wanted": "its permittivity, stiffness and piezoelectric constants", "series": ["ZrO2 with 6 X on cation sites and 3 anion vacancies, in a cell of 32 formula units, stress-free: the element X changes", "Fluorite oxides with 6 Pr on cation sites and 3 anion vacancies, in a cell of 32 formula units, stress-free: the host changes", "ZrO2 with 2n Pr on cation sites and n anion vacancies, in a cell of 32 formula units, stress-free: the number n changes"], "method": "Plane-wave PAW DFT in our DFT code, at 0 K, in a neutral periodic cell of 32 formula units, Zr26Pr6O61, with a smooth cutoff centred at 570 eV (510 in HSE06). Structures were searched with the learned potential PET-MAD, and relaxed on the forces of r²SCAN+rVV10. The cations are in one fixed quasi-random arrangement. Vacancies and guest anions are on the lowest sites that a search of each stress-free phase found. The search for the tetragonal phase leans against forms in which Hf and Zr lose their eighth bond, so such a form can lie lower. The cell's edges are relaxed and its angles held, but for the monoclinic one. The 4f shell of Pr is held in the core. Values in r²SCAN, PBEsol, LDA and HSE06 are each relaxed again in that functional, on its own lattice. Gaps are between the last filled and the first empty level on four k-points that include Γ, after a search for lower electronic states. Optical permittivities and Born charges are by perturbation theory, on k-points that our DFT code refines. The ions' harmonic response, the stiffness and the Berry phases are by finite differences on the k-point (¼, ¼, ¼), and in HSE06 on those four points.", "definitions": "Permittivities are relative and at fixed strain, stiffnesses are at fixed field, and piezoelectric constants are the proper ones. All are those of one domain, with no part from moving walls, hopping defects or a change of phase. Axes 1, 2 and 3 are x, y and z, which lie along or near each cell's a, b and c. In the polar phase a is the long axis, and c points along the polarisation as counted from the fluorite structure. The tetragonal phase has a cell like the fluorite's, and its fourfold axis is that of its largest shift, which is usually a. d33f is along c, with the plane across it clamped. A mean is a third of the trace. The effective polar frequency is that at which one vibration with all the Born charges' strength would give the ions' part of the permittivity. The shifts are means along axis 3, for a field or a strain along it, and linearity is tested only there. Coordinations are Hoppe's effective ones.", "known_errors": ["Mean errors of r²SCAN+rVV10 against measurements at room temperature, with marks that were set beforehand: monoclinic and polar fluorites' static permittivity, 17% on 4 values (mark 25%); bulk yttria-stabilised zirconia's static permittivity, 21% on 4 values (mark 20%) and 44% on 1 change with doping, which misses; doped tetragonal and cubic films' static permittivity, 41% on 6 values (mark 25%), which misses; yttria-stabilised zirconia's optical permittivity, 9% on 1 value (mark 10%).", "For HfO2 and its alloys alone, the sizes were off by these amounts: static permittivity −31 to +145% (8 values).", "For ZrO2 and its alloys alone, the sizes were off by these amounts: static permittivity −11 to +27% (6 values); optical permittivity +9% (1 value).", "Laboratories differ by up to about half on these permittivities. Stiffnesses, piezoelectric constants, strained films and uncompensated vacancies weren't checked against measurements.", "Against denser k-meshes, in one or two doped cells, the semilocal permittivities, stiffnesses and e33 moved by 0.2% at most, and the shears' e by under 2%, but the one k-point splits tetragonal HfO2's two equal principal values by up to 6%.", "In 16 polar cells VASP, along our DFT code's patterns of shifts, differed on average by 2.9% in the ions' part of ε33, 3.7% in e33 and 0.6% in C33.", "In 3 doped hafnias, the standard deviation between two or three quasi-random arrangements was 0 to 2% in the monoclinic phase's mean static permittivity, 1 to 5% in the polar one's, 18 to 39% in the tetragonal one's and 7 to 43% in e33.", "In 5 doped zirconias, the standard deviation between two or three quasi-random arrangements was 0 to 1% in the monoclinic phase's mean static permittivity, 1 to 10% in the polar one's, 2 to 7% in the tetragonal one's and 3 to 32% in e33."], "doubts": ["Some of these results are doubtful; see the notes after them."], "phases": {"polar orthorhombic (Pca2₁)": {"not_found": "It relaxed to a structure nearer to the tetragonal phase. It ended 0.32 Å rms from the pure tetragonal phase, with 3 atoms over 0.7 Å from its sites, and 22% of the way to the antipolar phase."}, "tetragonal (P4₂/nmc)": {"mean_static_permittivity": {"r²SCAN+rVV10": 32.1, "r²SCAN": 32.9, "PBEsol": 33.7, "LDA": 31.6, "HSE06": 31.1}, "static_permittivity's_principal_values": {"r²SCAN+rVV10": [28.0, 31.3, 36.9], "r²SCAN": [28.5, 31.7, 38.5], "PBEsol": [30.1, 32.9, 37.9], "LDA": [28.4, 32.0, 34.5], "HSE06": [27.3, 30.0, 35.9]}, "mean_optical_permittivity": {"r²SCAN+rVV10": 4.92, "r²SCAN": 4.89, "PBEsol": 5.36, "LDA": 5.35, "HSE06": 4.56}, "Hill_bulk_and_shear_moduli_GPa": {"r²SCAN+rVV10": [191, 79]}, "gap_eV": {"r²SCAN+rVV10": 4.09, "r²SCAN": 4.13, "PBEsol": 3.6, "LDA": 3.57, "HSE06": 5.3}, "lattice_constants_A": {"r²SCAN+rVV10": [5.209, 5.186, 5.194], "r²SCAN": [5.226, 5.198, 5.208], "PBEsol": [5.19, 5.17, 5.178], "LDA": [5.142, 5.13, 5.137], "HSE06": [5.21, 5.184, 5.193]}, "share_of_Hf_and_Zr_with_eight_bonds_of_those_that_vacancies_allow": {"r²SCAN+rVV10": 0.43, "r²SCAN": 0.37, "PBEsol": 0.43, "LDA": 0.43, "HSE06": 0.31}, "note": "In r²SCAN+rVV10 it's nearer to the cubic phase than to the tetragonal one.", "what_explains_them_in_r²SCAN+rVV10": {"volume_per_cation_site_A3": 35.08, "density_g_per_cm3": 6.204, "by_element": {"Pr": {"coordination": 7.5, "bond_A": 2.419, "bader_charge_e": 2.23, "mean_born_charge_e": 4.16, "shift_against_O_pm_per_MV_per_cm": 0.95}, "Zr": {"coordination": 6.6, "bond_A": 2.15, "bader_charge_e": 2.68, "mean_born_charge_e": 5.39, "shift_against_O_pm_per_MV_per_cm": 1.11}, "O": {"coordination": 3.4, "bond_A": 2.177, "bader_charge_e": -1.36, "mean_born_charge_e": -2.71}}, "largest_shear_stress_that_the_held_shape_leaves_GPa": 0.4, "anions'_mean_tetragonal_shift_along_a_b_c_A": [0.03, 0.02, 0.07], "vacancies'_and_guest_anions'_sites": [{"what": "anion vacancy", "bonded_sites": ["Pr", "Zr", "Zr", "Zr"], "nearest_dopant_A": 2.3, "nearest_vacancy_A": 3.7}, {"what": "anion vacancy", "bonded_sites": ["Zr", "Zr", "Zr", "Zr"], "nearest_dopant_A": 4.3, "nearest_vacancy_A": 5.8}, {"what": "anion vacancy", "bonded_sites": ["Pr", "Zr", "Zr", "Zr"], "nearest_dopant_A": 2.3, "nearest_vacancy_A": 3.7}], "effective_polar_frequency_per_cm": 250, "ions'_part_of_the_permittivity_33": {"linear": 26.4, "between fields of ±1 MV/cm": 26.7}}}, "monoclinic (P2₁/c)": {"mean_static_permittivity": {"r²SCAN+rVV10": 21.0, "r²SCAN": 21.2, "PBEsol": 21.6, "LDA": 20.4, "HSE06": 20.4}, "static_permittivity's_principal_values": {"r²SCAN+rVV10": [18.5, 21.3, 23.3], "r²SCAN": [18.6, 21.7, 23.5], "PBEsol": [18.9, 22.0, 23.9], "LDA": [18.0, 20.7, 22.6], "HSE06": [18.0, 20.7, 22.5]}, "mean_optical_permittivity": {"r²SCAN+rVV10": 4.71, "r²SCAN": 4.67, "PBEsol": 5.09, "LDA": 5.1, "HSE06": 4.35}, "Hill_bulk_and_shear_moduli_GPa": {"r²SCAN+rVV10": [152, 72]}, "gap_eV": {"r²SCAN+rVV10": 4.21, "r²SCAN": 4.23, "PBEsol": 3.75, "LDA": 3.73, "HSE06": 5.35}, "lattice_constants_A": {"r²SCAN+rVV10": [5.353, 5.223, 5.283], "r²SCAN": [5.38, 5.245, 5.293], "PBEsol": [5.346, 5.222, 5.269], "LDA": [5.29, 5.178, 5.23], "HSE06": [5.373, 5.244, 5.277]}, "what_explains_them_in_r²SCAN+rVV10": {"angles_deg": [90.0, 90.0, 97.1], "volume_per_cation_site_A3": 36.64, "density_g_per_cm3": 5.938, "by_element": {"Pr": {"coordination": 6.6, "bond_A": 2.377, "bader_charge_e": 2.21, "mean_born_charge_e": 4.17, "shift_against_O_pm_per_MV_per_cm": 0.75}, "Zr": {"coordination": 6.3, "bond_A": 2.134, "bader_charge_e": 2.66, "mean_born_charge_e": 5.18, "shift_against_O_pm_per_MV_per_cm": 0.66}, "O": {"coordination": 3.2, "bond_A": 2.157, "bader_charge_e": -1.35, "mean_born_charge_e": -2.62}}, "largest_shear_stress_that_the_held_shape_leaves_GPa": 0.4, "vacancies'_and_guest_anions'_sites": [{"what": "anion vacancy", "bonded_sites": ["Pr", "Zr", "Zr"], "nearest_dopant_A": 2.1, "nearest_vacancy_A": 2.9}, {"what": "anion vacancy", "bonded_sites": ["Pr", "Zr", "Zr"], "nearest_dopant_A": 2.2, "nearest_vacancy_A": 2.9}, {"what": "anion vacancy", "bonded_sites": ["Pr", "Zr", "Zr"], "nearest_dopant_A": 2.2, "nearest_vacancy_A": 6.4}], "effective_polar_frequency_per_cm": 310, "ions'_part_of_the_permittivity_33": {"linear": 16.4, "between fields of ±1 MV/cm": 16.4}}}}, "changes": {"from": "ZrO2, stress-free", "the tetragonal phase's mean static permittivity": {"r²SCAN+rVV10": -16.6, "r²SCAN": -23.9, "PBEsol": -17.8, "LDA": -8.6, "HSE06": -21.2, "methods_agree_on_the_sign": "yes"}, "the monoclinic phase's mean static permittivity": {"r²SCAN+rVV10": 1.2, "r²SCAN": 1.1, "PBEsol": 1.0, "LDA": 0.9, "HSE06": 1.2, "methods_agree_on_the_sign": "yes"}}, "r²SCAN+rVV10_structure_of_the_tetragonal_phase": {"cell_A": [[10.418, 0.0, 0.0], [0.0, 10.372, 0.0], [0.0, 0.0, 10.388]], "fractional_positions": {"Pr": "0.0018 0.0274 0.9985; 0.2255 0.5073 0.2723; 0.4909 0.2481 0.2518; 0.5059 0.5054 0.5033; 0.4999 0.7497 0.7625; 0.7689 0.4961 0.2491", "Zr": "0.9964 0.0054 0.5058; 0.9976 0.2359 0.2644; 0.9842 0.2662 0.7563; 0.0015 0.5186 0.9895; 0.9971 0.4894 0.5058; 0.9977 0.7644 0.2341; 0.9939 0.7645 0.7423; 0.2580 0.9776 0.2533; 0.2547 0.0128 0.7421; 0.2596 0.2484 0.9897; 0.2646 0.2555 0.5079; 0.2604 0.4919 0.7668; 0.2379 0.7691 0.9819; 0.2628 0.7528 0.5014; 0.5036 0.9802 0.0130; 0.5006 0.0034 0.5022; 0.5017 0.2500 0.7494; 0.5053 0.4882 0.0031; 0.5133 0.7542 0.2636; 0.7537 0.0032 0.2588; 0.7461 0.0048 0.7494; 0.7289 0.2325 0.9954; 0.7409 0.2550 0.5032; 0.7446 0.4948 0.7655; 0.7623 0.7641 0.9866; 0.7533 0.7641 0.5106", "O": "0.1312 0.1828 0.1216; 0.0912 0.0581 0.3367; 0.1495 0.1059 0.5954; 0.1173 0.1536 0.8499; 0.9837 0.4057 0.1491; 0.1210 0.3372 0.3901; 0.1154 0.3832 0.6560; 0.1438 0.3996 0.9173; 0.1303 0.6373 0.0992; 0.9685 0.5993 0.3362; 0.1663 0.5816 0.4928; 0.1252 0.6386 0.8308; 0.1301 0.8890 0.1110; 0.1617 0.8052 0.3370; 0.1073 0.8502 0.5950; 0.1341 0.8879 0.8491; 0.3689 0.0909 0.1128; 0.3433 0.1195 0.3786; 0.3997 0.1304 0.6194; 0.3566 0.1345 0.8585; 0.3539 0.3798 0.1133; 0.3677 0.3745 0.3872; 0.3642 0.3677 0.6389; 0.3889 0.3762 0.8714; 0.5377 0.5892 0.1636; 0.3812 0.6444 0.3692; 0.3551 0.6262 0.6489; 0.3645 0.6188 0.9213; 0.3712 0.8326 0.1339; 0.3921 0.8851 0.3801; 0.3608 0.8867 0.6263; 0.3745 0.8895 0.8885; 0.6314 0.0954 0.1301; 0.6178 0.1233 0.3971; 0.6424 0.1265 0.6421; 0.5952 0.1291 0.8924; 0.6412 0.3639 0.1110; 0.6366 0.3695 0.3824; 0.6246 0.3659 0.6358; 0.6289 0.3737 0.8725; 0.6626 0.6449 0.3835; 0.6601 0.6283 0.6457; 0.6346 0.6207 0.9128; 0.6193 0.8428 0.1109; 0.6381 0.8838 0.3655; 0.6207 0.8791 0.6103; 0.6409 0.8914 0.8733; 0.8634 0.1622 0.1322; 0.8615 0.1153 0.3815; 0.9013 0.1470 0.6199; 0.8477 0.1322 0.8619; 0.8810 0.3602 0.3942; 0.8660 0.3964 0.6410; 0.8789 0.3744 0.8973; 0.8698 0.6450 0.1023; 0.9120 0.6518 0.5922; 0.8773 0.6254 0.8529; 0.8649 0.8920 0.1334; 0.8919 0.8585 0.3827; 0.8654 0.8987 0.6313; 0.8833 0.8702 0.8723"}}, "notes_on_the_results": {"doubts": ["In every method the tetragonal cell has distorted with the cell's own period, and only 31 to 43% of the Hf and Zr that could have eight bonds keep them. That can halve its permittivity."]}, "run_times": ["one phase's search with PET-MAD, and its r²SCAN+rVV10 relaxations in our DFT code, 6 runs (93 atoms): 1,268 to 6,780 s each on 8 vCPUs (AMD EPYC, AMD EPYC 9755, Intel Xeon).", "r²SCAN+rVV10 relaxations and responses to fields and strains, for 2 phases, in our DFT code (93 atoms): 2,718 s on 16 vCPUs (AMD EPYC 9755).", "the phases relaxed again in r²SCAN, in our DFT code, with steps from PET-MAD (93 atoms): 189 s on 8 vCPUs (AMD EPYC 9755).", "r²SCAN relaxations and responses to fields and strains, for 2 phases, in our DFT code (93 atoms): 1,146 s on 16 vCPUs (AMD EPYC 9755).", "the phases relaxed again in PBEsol, in our DFT code, with steps from PET-MAD (93 atoms): 100 s on 8 vCPUs (AMD EPYC 9755).", "PBEsol relaxations and responses to fields and strains, for 2 phases, in our DFT code (93 atoms): 781 s on 16 vCPUs (AMD EPYC 9755).", "the phases relaxed again in LDA, in our DFT code, with steps from PET-MAD (93 atoms): 109 s on 8 vCPUs (AMD EPYC 9755).", "LDA relaxations and responses to fields and strains, for 2 phases, in our DFT code (93 atoms): 737 s on 16 vCPUs (AMD EPYC 9755).", "HSE06 relaxations and responses to fields and strains, for 2 phases, in our DFT code (93 atoms): 179 s on one H100."]}